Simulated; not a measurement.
{"formula": "Pd7AgSe2", "space_group": "I4/mmm", "property": "optical response and colour of a metal", "method": {"name": "r²SCAN", "program": "dft", "known_error": "In our tests on 21 metals, its reflectance near 633 nm missed the measured one by 4 percentage points in the median, but by 19 to 28 in copper, TiN and AuAl₂, and in an earlier test by 38 in VN."}, "notes": ["The spectrum is that of independent particles, without local fields or spin–orbit coupling. The free electrons' damping isn't calculated, but taken as 0.1 eV. The transitions between bands are smeared by 0.1 eV, and their lifetimes, which would smooth peaks and dips, are left out.", "A reflectance is a flat surface's at normal incidence, and the colour is that of its mirror reflection in daylight. They and ε are means over polarisations. The film is free-standing and has that mean ε, and the sunlight is AM1.5G. The sphere is far smaller than the wavelength, and a value for a range is a mean over photon energy.", "The lowest plasmon is taken as the first energy at which ε₁ rises through zero with an ε₂ under 2, or under 5 if that zero is sharp."], "structure": {"cell": {"a": 4.028, "c": 20.608}, "sites": [["Pd", "2a", 0, 0, 0], ["Pd", "4d", 0, 0.5, 0.25], ["Pd", "8g", 0, 0.5, 0.0963], ["Ag", "2b", 0, 0, 0.5], ["Se", "4e", 0, 0, 0.1691]], "relaxed_in": "r²SCAN", "starting_structure": "a calculated one from the Alexandria database"}, "values": {"unscreened_plasma_energy_of_free_electrons_eV": 3.84, "least_unscreened_plasma_energy_over_polarisations_eV": 3.43, "polarisation_of_plasmon_and_onset": "along c", "lowest_plasmon_eV": null, "interband_onset_eV": null, "reflectance_percent": {"450 nm": 56, "550 nm": 59, "633 nm": 58, "650 nm": 57}, "permittivity_at_633_nm": {"ε1": -3.5, "ε2": 21}, "interband_ε2": {"0.5 eV": 100, "0.75 eV": 58, "1 eV": 30, "1.25 eV": 27, "1.5 eV": 24, "2 eV": 21, "3 eV": 10, "5 eV": 4.2}, "plasmonic_quality_−ε1/ε2_at_633_nm": 0.17, "colour_CIELAB": {"L*": 81, "a*": 0, "b*": 3, "C*": 3}, "sunlight_absorbed_by_an_opaque_piece_percent": 38, "daylight_through_a_10_nm_film_percent": 25, "width_of_hyperbolic_range_eV": 0.0, "absorption_of_a_small_sphere_in_water_um2_per_um3": {"400 to 700 nm": 18, "700 to 1350 nm": 5.5}, "mean_interband_ε2_from_800_to_2500_nm": 44}, "ground_state": {"method": "r²SCAN", "program": "dft", "energy_above_hull_meV_per_atom": 62, "magnetic_order": "none"}, "notes_on_the_results": {"notes": ["The free electrons' plasma energy is 3.84 eV (3.4 across c and 4.5 along c). The plasmon is given for light polarised along c, where the crystal conducts best. That polarisation's ε₁ first rises through zero at 5.78 eV, but with an ε₂ of 3.4 that is too damped to count as a plasmon. With such a loss a zero counts only if its width is under a fifth of its energy, and this one's width is 1.47 eV. That polarisation has no plasmon up to 24 eV.", "Up to 8 eV, the mean ε₂ of the transitions between bands has a local peak of 4.5 at 6.3 eV. For light polarised along c, the ε₂ of the transitions between bands is already over 1 at 0.3 eV, the lowest energy that is looked at, so no onset is given.", "Between 0.5 and 5 eV, a small sphere of it in water absorbs with its most prominent peak at 4.97 eV, where its cross-section for each volume is 89 μm² per μm³ and ε is −1.7 + 4.4i for the polarisation that absorbs most. The sphere's plasmon needs ε₁ near −3.5 and a small ε₂.", "From 5.24 eV to 5.77 eV, ε₁ is negative for one polarisation and positive for another, and that is the widest of several such stretches. But to count as hyperbolic it has to be larger in size than ε₂ in both, and no such range is 0.05 eV wide. Within that stretch it comes nearest at 5.36 eV, where ε is 0.40 + 3.6i across c and −0.42 + 3.8i along c."]}, "run_times": {"this_property": ["r²SCAN single point with independent-particle optics (10 atoms, 512 k-points, 175 bands, k·p interpolation between the k-points): 2.4 min on 4 vCPUs (AMD EPYC)."]}}